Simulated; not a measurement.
{"formula": "Ru2MnSi", "space_group": "Fm-3m", "property": "relaxed structure and ground state", "method": {"name": "vdW-DF2", "program": "VASP 6.6.1", "in_general": "The crystal is relaxed with density functional theory in VASP, a plane-wave PAW code, using vdW-DF2, a nonlocal van der Waals functional, with spin. DFT starts from a learned potential's guess (PET-MAD or PET-OMat) where that lies near the starting structure, and from the starting structure too where the guess goes far. A few collinear magnetic orders are tried wherever a moment survives, and the relaxation keeps the starting symmetry unless such an order lowers it. All this is at 0 K, for perfectly ordered crystals, without zero-point energy, spin–orbit coupling or a Hubbard U. VASP gives the energies, forces and stresses, and our own optimiser moves the atoms and the cell, with the stress corrected for the finite cutoff.", "caveats": ["This functional's exchange is a GGA's, which makes a magnetic insulator's gap far too narrow, or closes it. In our test rev-vdW-DF2 gave NiCl₂ 1.0 eV, where HSE06 gave 4.2."]}, "notes": ["This functional's exchange is a GGA's, which makes a magnetic insulator's gap far too narrow, or closes it. In our test rev-vdW-DF2 gave NiCl₂ 1.0 eV, where HSE06 gave 4.2."], "structure": {"cell": {"a": 6.04}, "sites": [["Ru", "8c", 0.25, 0.25, 0.25], ["Mn", "4a", 0, 0, 0], ["Si", "4b", 0.5, 0.5, 0.5]], "relaxed_in": "vdW-DF2", "starting_structure": "a calculated one from the Materials Cloud three-dimensional crystals database, as copied in the data set Massive Atomic Diversity", "before_relaxation": {"space_group": "Fm-3m", "cell": {"a": 5.844}, "sites": [["Ru", "8c", 0.25, 0.25, 0.25], ["Mn", "4a", 0, 0, 0], ["Si", "4b", 0.5, 0.5, 0.5]]}}, "values": {"volume_Å3_per_atom": 13.77, "density_g_per_cm3": 8.6, "formation_energy_eV_per_atom": -0.279, "band_gap_eV": 0.0, "magnetic_order": "antiferromagnetic", "net_spin_moment_μB_per_formula_unit": 0.0, "largest_atomic_spin_moment_μB": 2.98}, "notes_on_the_results": {"notes": ["Relaxed Ru₂MnSi: space group Fm-3m, 4 atoms in the primitive cell, 13.77 Å³ per atom, 8.60 g/cm³", "Neighbours: Ru has 4 Mn at 2.62 Å, 4 Si at 2.62 Å and 6 Ru at 3.02 Å. Mn has 8 Ru at 2.62 Å and 6 Si at 3.02 Å. Si has 8 Ru at 2.62 Å and 6 Mn at 3.02 Å.", "Formation energy: −0.279 eV per atom, from hcp Ru (space group P6_3/mmc), antiferromagnetic γ-Mn (space group I4/mmm, not its usual form) and Si (space group Fd-3m).", "Magnetism: antiferromagnetic, with no net moment. Spins are opposed in half of the Mn–Mn pairs at 4.27 Å and in all at 6.04 Å. The spins form alternating (111) layers, 3.5 Å apart. The moments within atomic spheres, whose radii are about 0.4 of each atom's shortest bond and so grow with it, are Ru ±0.09, Mn ±2.98 μB.", "This is the lowest state found from five collinear starts. On the structure relaxed from parallel spins, rougher runs with fewer k-points give the states these energies in meV per Mn, by the share of Mn–Mn pairs that are opposed: this order (half at 4.27 Å and all at 6.04 Å), −37; parallel, 0; 2/3 at 4.27 Å and none at 6.04 Å, +49; 2/3 at 4.27 Å and 1/3 at 6.04 Å, +65. With each relaxed and with the full k-points, this state lies 37 meV per Mn below parallel spins. The list leaves out the state without moments, which lies at +1027.", "Band gap (vdW-DF2): none, so it is a metal. The density of states at the Fermi level, averaged over about 0.1 eV, is 0.66 per eV per atom."]}, "run_times": {"this_calculation": ["VASP, vdW-DF2 single point, 8 runs: from 23 s (4 atoms, 5×5×5 k-mesh, spin-polarised, light settings) to 2.0 min (8 atoms, 500 k-points, spin-polarised) on 16 vCPUs, summing to 8.8 min.", "VASP, vdW-DF2 single point (16 atoms, 128 k-points, spin-polarised, light settings): 3.5 min on 32 vCPUs (Intel Xeon).", "The learned potential PET-OMat, finite-difference Hessian to precondition DFT's relaxation, 4 runs: from 7 s (8 atoms) to 11 s (4 atoms) on 4 vCPUs (Intel Xeon), summing to 34 s.", "VASP, vdW-DF2 relaxation, 4 runs (spin-polarised, 3 steps): from 75 s (4 atoms, 7×7×7 k-mesh) to 9.7 min (8 atoms, 500 k-points) on 16 vCPUs (AMD EPYC), summing to 20 min.", "VASP, vdW-DF2 single point with band energies (8 atoms, 500 k-points, bands at 98 k-points, spin-polarised): 4.2 min on 16 vCPUs (Intel Xeon).", "Together these used 11 vCPU-hours."]}}